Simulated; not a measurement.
{"step": "SiHCH3* → SiCH3* + H*", "face": "CoSi₂(111)", "about": "Part of a network of reactions for the thermal atomic layer deposition of CoSi2 on itself. The slab was cut from the crystal at rev-vdW-DF2's lattice (a = 5.349 Å), and is 10.7 Å thick, with its lowest 50% of atoms held and Si outermost. In rev-vdW-DF2 it had the lowest surface energy of 18 endings of 9 low-index faces that aren't polar, each in its smallest cell, at chemical potentials midway between those of the film's equilibria with its two neighbouring solids. In rev-vdW-DF2's tests of this slab with Cl, CO and an adatom, a finer k-mesh than the energies' moved an energy of adsorption by up to 0.02 eV (1.6%), a wider cell (where the site was the same) by 0.01 eV (1.2%), and more held layers by 0.09 eV (7.5%), where the percentages are of those energies' mean size.", "method": "Plane-wave PAW DFT in our DFT code. rev-vdW-DF2 made the structures and vibrations, from starts that learned potentials proposed, and r²SCAN+rVV10, optB88-vdW and RPBE are single points on those structures. optB88-vdW is close kin to rev-vdW-DF2, so their agreement shows little, and RPBE has no dispersion, so it binds large fragments too weakly. A star marks what is adsorbed. Each fragment is alone in its cell on a clean face, where a film that grows is crowded and rough. Energies are electronic, with no zero-point energy unless they say so. The slab is Co36Si72, with its lowest 54 atoms held, in a cell of 1.12 nm² by 27.5 Å, with a dipole correction. Its k-mesh is 2×2 shifted for structures and 3×3 shifted for energies, which are extrapolated from a Gaussian smearing of 0.2 eV. Each energy had a search for lower electronic states. rev-vdW-DF2's also tested for a magnet, and the other methods have spin only where it found one. Wavenumbers are with the slab held still, so by the reduced mass the stretch of a bond to one of its atoms is too low, by up to about half where that atom is much the lighter. Reactants and products are each at their lowest found, and apart, from runs that aren't among those timed here. Atoms count as bonded within 1.22 times the sum of their covalent radii plus 0.1 Å, and hollows of different stacking aren't told apart.", "search": "The learned potential PET-MAD began 18 scans and 40 guesses with the bonds half made, and refined the lowest, which it also tried at 24 other places. Another learned potential climbed from 32 copies of the lowest tops. DFT tried 4 of the lowest paths, and a lower one may exist. Moves between sites and conformers are taken to be faster than the step. One calculator jumped between all these structures, which is the likely cause of any warning on its trajectory's energy.", "known_errors": ["Against 15 barriers of small molecules on Ru, Rh, Ir and NiAl, derived from measurements (three are those of functionals that match molecular beams, one of them RPBE), the mean absolute error was 0.41 eV (46% of the mean size) in rev-vdW-DF2, 0.50 (55%) in r²SCAN+rVV10, 0.35 (39%) in optB88-vdW and 0.16 (18%) in RPBE. On average rev-vdW-DF2 put the 7 from the gas 0.56 eV (77%) too low, the 5 splittings on the surface 0.29 eV (31%) too low and the 3 recombinations 0.28 eV (22%) too high. In rev-vdW-DF2, 29 differences between them of over 0.2 eV (0.87 on average) were 58% off, and 86% had the right sign. So rev-vdW-DF2 missed our pass mark (0.2 eV and 25%, with differences under 50% off and 85% right in sign). RPBE met it. Trends between faces are barely tested. No measured case had a halogen, a precursor or a large ligand, or was on Mo or a silicide.", "A random 162 steps were searched again on PET-MAD alone, about three times as hard and from another seed. In rev-vdW-DF2 its top was over 0.1 eV lower (about 14% of a typical barrier) in 24, and that much higher in 11. Only 10 of the lower ones were converged saddles that lead to the products, and those were at most 0.5 eV lower.", "As a test of the program alone, VASP made r²SCAN+rVV10 single points on the same structures for 1099 steps of smaller fragments without spin. Its barriers differed from our DFT code's by a mean 0.004 eV (0.6% of their mean size), and by at most 0.03."], "outcome": "The top is a saddle that was converged on DFT's forces, with a negative curvature along its mode. DFT relaxations from its two sides gave the structures before and after it. Those could stop at 0.05 eV/Å, so either may be a shelf and no true minimum.", "top_above_the_reactants_eV": {"rev-vdW-DF2": 0.82, "r²SCAN+rVV10": 0.82, "optB88-vdW": 0.84, "RPBE": 0.81, "range": "0.03 eV, 4% of their mean size (0.02 eV without RPBE)"}, "reaction_energy_eV": {"rev-vdW-DF2": -0.23, "r²SCAN+rVV10": -0.48, "optB88-vdW": -0.06, "RPBE": -0.39, "range": "0.42 eV, 145% of their mean size (0.42 eV without RPBE)", "signs": "agree"}, "rates": {"about": "By transition-state theory, at kT/h over the highest in free energy of the top and the two sides, with no tunnelling, diffusion or count of equivalent paths. Where two fragments meet, a constant is per site, and is to be multiplied by both coverages. The adsorbate's atoms vibrate harmonically on a rigid slab, with imaginary modes and those under 50 cm⁻¹ raised to that, which understates the entropy of what is loosely bound.", "°C": [200, 300, 400], "forward": {"rev-vdW-DF2_zero_point_change_to_the_top_eV": -0.05, "rev-vdW-DF2_prefactor_over_the_top_at_300_°C_per_s": "3.9e+12", "log10_rate_constant_per_s": {"rev-vdW-DF2": [4.4, 5.9, 6.9], "r²SCAN+rVV10": [4.4, 5.8, 6.9], "optB88-vdW": [4.2, 5.7, 6.7], "RPBE": [4.5, 5.9, 6.9], "range": [0.3, 0.2, 0.2], "range_without_RPBE": [0.2, 0.2, 0.2]}}, "backward": {"rev-vdW-DF2_zero_point_change_to_the_top_eV": -0.02, "rev-vdW-DF2_prefactor_over_the_top_at_300_°C_per_s": "5.0e+12", "log10_rate_constant_per_s": {"rev-vdW-DF2": [1.7, 3.7, 5.0], "r²SCAN+rVV10": [-1.0, 1.4, 3.1], "optB88-vdW": [3.3, 5.0, 6.2], "RPBE": [0.1, 2.4, 3.9], "range": [4.3, 3.6, 3.1], "range_without_RPBE": [4.3, 3.6, 3.1]}}}, "in_rev-vdW-DF2": {"apart": {"SiHCH3*": "Si to 1 Co and 2 Si", "SiCH3*": "Si to 3 Co and 4 Si", "H*": "H to 1 Co and 1 Si"}, "along_the_path": {"before": {"eV_against_the_top_on_the_structures_mesh": -0.8, "parting_Si5–H6_Å": 1.5, "bonded": "Si to 1 Co and 2 Si"}, "top": {"eV_against_the_top_on_the_structures_mesh": 0.0, "parting_Si5–H6_Å": 2.43, "bonded": "Si to 1 Co and 3 Si; H to 1 Si"}, "after": {"eV_against_the_top_on_the_structures_mesh": -0.12, "parting_Si5–H6_Å": 3.05, "bonded": "Si to 1 Co and 2 Si; H to 1 Si"}}, "at_the_top": {"bonds_to_the_slab_Å": {"Si5–Co(s)": [2.12], "Si5–Si(s)": [2.36, 2.76, 2.76], "H6–Si(s)": [1.54]}, "own_bonds_Å": {"C1–H2": 1.1, "C1–H3": 1.1, "C1–H4": 1.1, "C1–Si5": 1.87}, "bader_charge_e": -0.22, "bader_charges_e": {"C1": -0.74, "H2": 0.05, "H3": 0.05, "H4": 0.05, "Si5": 0.98, "H6": -0.61}, "work_function_eV": {"clean": 5.15, "with_it": 4.38}, "d_band_centre_of_the_bonded_atoms_when_clean_eV": -1.26, "largest_move_of_a_slab_atom_Å": 0.18, "wavenumbers_cm-1": "91i 81 91 137 198 291 368 457 711 729 739 1216 1382 1389 1828 2942 3024 3035", "structure_Å": "C1 0.00 0.00 3.22; H2 0.95 0.54 3.36; H3 -0.01 -0.90 3.85; H4 -0.84 0.65 3.51; Si5 -0.21 -0.46 1.42; H6 1.89 -1.66 1.64; Co(s) 0.13 -0.30 -0.67; Si(s) -1.91 -1.50 0.15; Si(s) 2.00 -1.48 0.11; Si(s) 0.07 1.90 0.01"}}, "run_times": ["a search for a fragment's poses with the learned potential PET-MAD (114 atoms): 366 s on 16 vCPUs (AMD EPYC).", "a search for a step's saddles with the learned potential PET-MAD (114 atoms): 1,545 s on 16 vCPUs (AMD EPYC).", "rev-vdW-DF2 search for a saddle and its ends in our DFT code, with the learned potential PET-MAD choosing the steps, 2 runs (114 atoms): 810 to 1,194 s each on 16 vCPUs (AMD EPYC).", "rev-vdW-DF2 relaxation of a slab in our DFT code (108 atoms): 32 s on 16 vCPUs (AMD EPYC).", "rev-vdW-DF2 single point on a slab in our DFT code, with a search for lower electronic states, 3 runs (108 to 114 atoms): 19 to 433 s each on 16 vCPUs (AMD EPYC).", "r²SCAN+rVV10 single point on a slab in our DFT code, with a search for lower electronic states, 2 runs (108 to 114 atoms): 115 to 260 s each on 16 vCPUs (AMD EPYC).", "optB88-vdW single point on a slab in our DFT code, with a search for lower electronic states, 2 runs (108 to 114 atoms): 45 to 96 s each on 16 vCPUs (AMD EPYC).", "RPBE single point on a slab in our DFT code, with a search for lower electronic states, 2 runs (108 to 114 atoms): 34 to 62 s each on 16 vCPUs (AMD EPYC).", "searches for saddles and their ends with a learned potential, and not DFT (114 atoms): 16 s on one shared H100.", "rev-vdW-DF2 force constants of an adsorbate by finite differences in our DFT code (114 atoms): 707 s on 16 vCPUs (AMD EPYC)."]}